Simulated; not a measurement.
{"formula": "Gd5AgS8", "space_group": "I-4", "property": "electric field gradients and quadrupole couplings", "method": {"name": "r²SCAN", "program": "dft", "known_error": "In our tests on 74 crystals, none a known magnet or with a U, 83 quadrupole couplings lay typically 10% from the measured ones, but small ones can be far off, and in four salts with nearly degenerate d orbitals Fe's Mössbauer splittings were mostly 1.6 to 3 times too large."}, "notes": ["The gradients are for atoms at rest. Vzz is the tensor's principal value of largest size. A coupling is the size of eQVzz/h, for the isotope's tabulated quadrupole moment Q (Stone, IAEA, INDC(NDS)-0833, 2021). A site's number counts its element's sites in the structure's order.", "Spin–orbit coupling is left out, which can move the gradients at and beside Gd. In our tests it moved some heavy elements' by next to nothing, and Bi's in Bi₂Se₃ by over half.", "The gradient at Gd1 and Gd2 is less sure than the known error says: in our tests on three metals, Gd's was 0.4 to 1.6 times the measured one.", "The gradients are those of the magnetic state, whose order, uneven filling of the orbitals or slight distortion can give a site a gradient or an asymmetry that the structure's symmetry forbids. Where it makes a site's atoms differ, the largest is given. An NQR line leaves out the hyperfine field of that order, which would split it.", "The remaining notes are on the crystal's structure and ground state.", "The gap in r²SCAN is typically 20 to 30% too narrow, by our tests.", "r²SCAN can choose the wrong magnetic order, or give one to a crystal that really has none."], "caution": "The crystal's structure or ground state is in some doubt; see the notes after the results.", "values": {"sites": {"Ag": {"Vzz_1e21_V_per_m2": 6.4, "asymmetry": 0.0}, "Gd1": {"Vzz_1e21_V_per_m2": 9.72, "asymmetry": 0.01, "isotope": "155Gd", "quadrupole_coupling_size_MHz": 298, "highest_NQR_line_MHz": 149}, "Gd2": {"Vzz_1e21_V_per_m2": 13.3, "asymmetry": 0.34, "isotope": "155Gd", "quadrupole_coupling_size_MHz": 408, "highest_NQR_line_MHz": 208}, "S1": {"Vzz_1e21_V_per_m2": -2.75, "asymmetry": 0.58, "Vzz_axis": "at 30° to its shortest bond (to Gd)", "isotope": "33S", "quadrupole_coupling_size_MHz": 4.61, "highest_NQR_line_MHz": 2.43}, "S2": {"Vzz_1e21_V_per_m2": -2.17, "asymmetry": 0.3, "Vzz_axis": "at 19° to its shortest bond (to Gd)", "isotope": "33S", "quadrupole_coupling_size_MHz": 3.65, "highest_NQR_line_MHz": 1.85}}}, "structure": {"cell": {"a": 8.392, "c": 8.44}, "sites": [["Ag", "2a", 0, 0, 0], ["Gd", "2c", 0, 0.5, 0.25], ["Gd", "8g", 0.1345, 0.2521, 0.632], ["S", "8g", 0.0679, 0.3197, 0.949], ["S", "8g", 0.0739, 0.1862, 0.3184]], "relaxed_in": "r²SCAN", "starting_structure": "a calculated one from the Materials Project"}, "ground_state": {"method": "r²SCAN", "program": "dft", "energy_above_hull_meV_per_atom": 27, "magnetic_order": "ferrimagnetic", "kind_of_order_is_decided_in_this_method": false}, "notes_on_the_results": {"notes": ["By Löwdin's projections, S1's p orbital along the axis of Vzz holds 1.61 electrons, and the two across it 1.58 each on average; S2's p orbital along the axis of Vzz holds 1.61 electrons, and the two across it 1.57 each on average. These counts move charge from anions to cations, so they compare only between sites with like neighbours, and to about 0.03 electron. In our tests an imbalance of under 0.2 electron followed the gradient poorly.", "The remaining notes are on the crystal's structure and ground state.", "The magnetic order is undecided, since most of the net moment is that of Gd spins, alone or in chains or layers, on which the other spins' couplings largely cancel, and no order was obtained that differs only in that these alternate."]}, "run_times": {"this_property": ["r²SCAN single point with electric field gradients (14 atoms, 6×6×6 k-mesh, spin-polarised): 92 s on 16 vCPUs (Intel Xeon).", "r²SCAN single point (14 atoms, 6×6×6 k-mesh, spin-polarised): 4.3 min on 16 vCPUs (Intel Xeon).", "Together these used 94 vCPU-minutes."]}}